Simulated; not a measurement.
{"material": "amorphous MgAl₂O₄", "defect": "Nb in place of Al", "method": "These results are calculated by density functional theory, in the hybrid HSE06 unless a key names another functional. The film is modelled by 6 periodic cells, with no surface, which were chosen from 8 for a low energy and a wide gap. First the learned potential PET-MAD-S 1.6 quenched them from the melt at about 60 K/ps, with springs to keep hot anions from pairing. r²SCAN then aged each by keeping whichever of over 100 local disturbances lowered it, and r²SCAN+rVV10 relaxed it to zero stress. Plain r²SCAN then relaxed its atoms once more. Each site is a random Al atom of a cell. The film only relaxes about the defect, and isn't melted or annealed with it, so an impurity that was there during growth may be bonded otherwise. Our plane-wave PAW DFT code relaxed each charge at fixed volume and spin, first in r²SCAN (500 eV) from distorted starts and from the neighbouring charges' structures, and then in HSE06 (450 eV) from the best of those, at the k-point (¼, ¼, ¼), with Γ too for the band edges. Spin–orbit coupling and zero-point motion are left out. Charged cells have Kumagai and Oba's correction, and vertical levels that of Gake et al., both in our own code, with the film's dielectric constants from perturbation theory in r²SCAN, at Γ in one to three of its cells.", "known_error": "In our tests, mostly on vacancies, H and main-group guests in oxides and nitrides, a site's thermodynamic level in HSE06 moved by 0.05 eV in VASP at the same structures (root mean square), by 0.2 in a cell four times as large, and by 0.2 with 60% more starts, which moved a mean of six sites by 0.1. Most hardly moved, and a few by 1 eV or more. Those starts moved HSE06's vertical levels by 0.4 eV, and formation energies in both HSE06 and r²SCAN by 0.2, apart from two sites in Si₃N₄. Where we compared them, HSE06's gaps of such cells lay from about 1.5 eV under measured ones (SiO₂ and AlN) to about 1 over (Nb₂O₅), so whether a level near an edge is in a real film's gap isn't settled.", "check_against_measurements": "In HSE06, eleven vertical levels in amorphous oxides were 0.9 eV from measured absorption, photoemission and detrapping energies (root mean square), which misses our bar of 0.6, though an absorption also has the attraction that these leave out. The error in a change was 1.2 eV, against 2.1 for predicting none. HSE06's thermodynamic levels in two silicate glasses failed against redox potentials in melts: under 80% of pairs were in order, and changes were worse than predicting none. A melt compensates each charge and these cells don't, and the errors follow the defect's charge, by about 1 eV for each unit.", "definitions": "A level is the Fermi level at which two relaxed charges are equal in energy, whatever barrier lies between them. A vertical level keeps the atoms of its first charge, and has no attraction between electron and hole. Each method's edges are its own highest filled and lowest empty levels of the same cell with nothing added. They can be tail states, and they and the film's own traps can lie on the miscoordinated atoms that a fast quench leaves. U is the level at which a charge gains an electron less that at which it loses one. It is given only at sites where every carrier is on or beside the defect, and the spin on the Nb changes in both steps with no bond between anions made or broken, so its mean needn't be the difference of the mean levels. A carrier counts as spread if under about half of it lies in a sphere of 15 atoms' volume. So small a cell can't hold a shallow, hydrogen-like state. A state with no unpaired electron is spin-restricted. Each method has its own state of each charge, which is the lowest that it found, except that one with a spread carrier has to be 0.7 eV lower to count, and one with a carrier trapped elsewhere 0.5 eV. Charges that weren't tried can be lower, as the film itself can trap further carriers. A bond is any contact within 0.45 Å of the covalent radii's sum that no third atom bridges at over 80°. Formation energies have the Fermi level at the method's own valence edge, and exchange atoms with bcc Nb and fcc Al. They leave out what the glass itself gained, where undoing the defect shows a gain. If the Nb held all the change, its formal valence would be the charge plus 3. An atom's spin or share is that in its Voronoi cell.", "charges_tried": ["+2", "+1", "0", "−1"], "site": "6 of 6", "place_angstrom": [3.42, 5.68, 2.55], "bonds_of_the_Al_that_was_there_in_r2scan": "O at 1.76, O at 1.77, O at 1.77, O at 1.79 Å", "the_host_cells_atoms_by_number_of_bonds_in_r2scan": {"Al": {"4": 23, "5": 6, "6": 1}, "Mg": {"4": 3, "5": 10, "6": 2}, "O": {"2": 1, "3": 36, "4": 23}}, "structure_before_relaxing_made_from_the_r2scan_host": {"lattice_angstrom": [[10.777, 0.455, 0.009], [0.46, 10.719, 0.26], [0.009, 0.255, 10.437]], "positions_angstrom": {"Al1": [5.58, 5.84, 9.17], "Al2": [3.19, 7.6, 10.4], "Al3": [10.91, 7.43, 4.45], "Al4": [8.45, 6.9, 9.33], "Al5": [9.54, 1.16, 0.2], "Al6": [2.92, 4.73, 9.94], "Al7": [7.82, 10.44, 2.09], "Al8": [3.44, 0.63, 5.79], "Al9": [1.06, 5.34, 6.93], "Al10": [5.1, 0.59, 8.4], "Al11": [5.46, 10.96, 3.28], "Al12": [1.21, 2.28, 7.05], "Al13": [6.69, 5.85, 2.71], "Al14": [5.14, 2.85, 4.36], "Al15": [1.05, 9.65, 5.52], "Al16": [4.01, 3.77, 7.15], "Al17": [10.53, 1.83, 4.26], "Al18": [8.96, 7.82, 1.98], "Al19": [1.14, 8.8, 1.33], "Al20": [8.56, 9.92, 9.48], "Al21": [2.88, 5.2, 4.97], "Al22": [10.39, 8.37, 7.39], "Al23": [2.62, 1.91, 9.52], "Al24": [9.21, 4.4, 7.42], "Al25": [1.63, 0.43, 1.91], "Al26": [6.62, 8.29, 3.85], "Al27": [11.25, 3.87, 10.9], "Al28": [7.09, 1.99, 6.51], "Al29": [5.28, 3.91, 1.31], "Mg30": [6.42, 8.4, 0.44], "Mg31": [6.76, 9.64, 7.0], "Mg32": [8.61, 10.13, 4.85], "Mg33": [3.24, 8.6, 4.04], "Mg34": [9.54, 4.7, 3.35], "Mg35": [6.44, 4.97, 5.8], "Mg36": [7.59, 2.41, 3.0], "Mg37": [1.14, 10.15, 9.04], "Mg38": [9.51, 1.0, 7.07], "Mg39": [8.37, 6.99, 5.31], "Mg40": [8.75, 4.52, 0.59], "Mg41": [4.3, 10.02, 1.06], "Mg42": [0.45, 5.89, 0.9], "Mg43": [6.89, 3.56, 8.7], "Mg44": [2.75, 2.63, 2.42], "O45": [10.46, 10.87, 4.7], "O46": [2.54, 9.39, 2.22], "O47": [1.3, 1.29, 8.51], "O48": [1.77, 8.66, 10.11], "O49": [1.33, 8.23, 4.53], "O50": [3.48, 6.61, 4.06], "O51": [3.31, 3.4, 8.81], "O52": [2.79, 4.26, 3.44], "O53": [5.02, 10.57, 7.17], "O54": [6.17, 4.46, 10.26], "O55": [7.74, 4.51, 2.29], "O56": [11.22, 9.96, 7.28], "O57": [10.61, 4.61, 1.73], "O58": [6.79, 0.56, 3.42], "O59": [9.0, 8.45, 8.53], "O60": [0.23, 3.79, 7.29], "O61": [2.77, 5.04, 6.8], "O62": [7.05, 7.43, 2.1], "O63": [9.5, 6.68, 3.57], "O64": [8.37, 9.09, 3.19], "O65": [1.2, 4.74, 10.0], "O66": [4.53, 8.32, 0.25], "O67": [2.71, 10.2, 5.5], "O68": [9.26, 2.89, 3.88], "O69": [8.2, 11.1, 6.63], "O70": [6.72, 2.97, 5.14], "O71": [2.91, 2.23, 6.52], "O72": [7.25, 8.64, 5.49], "O73": [3.59, 3.76, 0.94], "O74": [3.87, 0.73, 9.61], "O75": [3.85, 6.18, 9.47], "O76": [6.9, 10.19, 9.01], "O77": [8.41, 9.19, 0.7], "O78": [9.37, 0.44, 9.09], "O79": [1.0, 5.57, 5.15], "O80": [8.39, 5.31, 6.21], "O81": [0.62, 10.52, 1.11], "O82": [8.37, 2.8, 7.48], "O83": [9.88, 8.12, 5.76], "O84": [5.13, 9.24, 3.8], "O85": [0.14, 1.45, 6.0], "O86": [4.4, 1.28, 4.47], "O87": [6.14, 10.24, 1.61], "O88": [1.12, 1.51, 3.17], "O89": [9.79, 3.11, 10.33], "O90": [4.51, 4.16, 5.38], "O91": [5.55, 2.85, 2.65], "O92": [8.17, 1.18, 1.26], "O93": [6.62, 6.41, 4.37], "O94": [2.45, 6.37, 1.26], "O95": [9.14, 6.56, 0.51], "O96": [6.7, 7.16, 9.39], "O97": [1.72, 1.91, 0.62], "O98": [0.48, 6.57, 7.94], "O99": [3.46, 0.77, 2.1], "O100": [5.12, 5.5, 2.06], "O101": [5.79, 2.13, 7.78], "O102": [8.58, 5.16, 8.91], "O103": [5.59, 4.83, 7.69], "O104": [10.78, 8.09, 1.86], "Nb105": [3.42, 5.68, 2.55]}}, "gap_in_hse06_ev": 5.0, "gap_in_r2scan_ev": 3.91, "levels": [{"charges": "+2/+1", "above_valence_edge_in_hse06_ev": 3.07, "below_conduction_edge_in_hse06_ev": 1.93, "above_valence_edge_in_r2scan_ev": 2.34}, {"charges": "+1/0", "above_valence_edge_in_hse06_ev": 4.09, "below_conduction_edge_in_hse06_ev": 0.91, "above_valence_edge_in_r2scan_ev": 3.21}, {"charges": "0/−1", "above_valence_edge_in_hse06_ev": 5.28, "below_conduction_edge_in_hse06_ev": -0.27, "above_valence_edge_in_r2scan_ev": 4.35, "notes_on_hse06": ["Here it lies above the conduction edge, so charge −1 is at best metastable."]}], "vertical_levels": [{"from_charge": "+2", "to_charge": "+1", "above_valence_edge_in_hse06_ev": 4.42, "below_conduction_edge_in_hse06_ev": 0.59}, {"from_charge": "+1", "to_charge": "+2", "above_valence_edge_in_hse06_ev": 1.58, "below_conduction_edge_in_hse06_ev": 3.42}, {"from_charge": "0", "to_charge": "+1", "above_valence_edge_in_hse06_ev": 2.61, "below_conduction_edge_in_hse06_ev": 2.39}, {"from_charge": "−1", "to_charge": "0", "above_valence_edge_in_hse06_ev": 3.85, "below_conduction_edge_in_hse06_ev": 1.16}], "u_by_charge_in_hse06_ev": {"+1": 1.02, "0": 1.19}, "states_in_hse06": [{"charge": "+2", "unpaired_electrons": 0, "lowest_of_the_charges_tried_at_fermi_levels": "below 3.07 eV", "formation_energy_in_r2scan_ev": -1.68, "correction_included_in_hse06_ev": 1.3, "bonds_of_the_added_Nb": "O at 1.85, O at 1.87, O at 1.87, O at 1.89, O at 2.09 Å", "unpaired_electrons_tried_in_either_method": [0], "starts": {"HSE06": 1, "r²SCAN": 6}, "largest_force_ev_per_angstrom": 0.009, "relaxed_positions_of_atoms_that_moved_over_0.15_angstrom": {"Al2": [3.17, 7.71, 10.21], "Al13": [6.86, 5.83, 2.73], "Al21": [2.83, 5.04, 5.03], "Al29": [5.54, 4.0, 1.35], "Mg34": [10.18, 4.77, 3.59], "Mg42": [0.33, 5.95, 0.72], "Mg44": [3.06, 2.56, 2.36], "O52": [2.58, 4.23, 3.39], "O54": [5.97, 4.48, 10.12], "O55": [7.37, 4.29, 2.02], "O68": [9.39, 3.02, 3.83], "O73": [3.64, 4.09, 1.03], "O90": [4.42, 4.06, 5.31], "O91": [5.18, 2.88, 2.65], "O94": [2.36, 6.54, 1.16], "O97": [1.88, 1.98, 0.66], "O100": [5.22, 5.64, 2.1], "O101": [5.66, 2.17, 7.65], "Nb105": [3.37, 5.64, 2.42]}}, {"charge": "+1", "unpaired_electrons": 1, "carriers": "on or beside the defect", "lowest_of_the_charges_tried_at_fermi_levels": "above 3.07 eV and below 4.09 eV", "formation_energy_in_r2scan_ev": 0.66, "correction_included_in_hse06_ev": 0.43, "bonds_of_the_added_Nb": "O at 1.89, O at 1.95, O at 1.96, O at 1.98, O at 2.19 Å", "atoms_with_most_spin": [{"atom": "Nb105", "spin": 0.77}], "unpaired_electrons_tried_in_either_method": [1], "starts": {"HSE06": 1, "r²SCAN": 7}, "largest_force_ev_per_angstrom": 0.014, "relaxed_positions_of_atoms_that_moved_over_0.15_angstrom": {"Al2": [3.17, 7.68, 10.24], "Al9": [1.1, 5.33, 7.08], "Al16": [4.09, 3.65, 7.21], "Al21": [2.9, 5.14, 5.12], "Mg42": [0.33, 5.93, 0.71], "O48": [1.82, 8.8, 10.03], "O51": [3.44, 3.33, 8.92], "O52": [2.72, 4.18, 3.58], "O61": [2.8, 4.92, 6.93], "O73": [3.58, 3.96, 1.07], "O79": [1.06, 5.55, 5.29], "O83": [9.93, 8.02, 5.87], "O94": [2.28, 6.54, 1.13], "O98": [0.6, 6.62, 8.07], "O104": [10.73, 8.14, 1.67], "Nb105": [3.31, 5.65, 2.44]}}, {"charge": "0", "unpaired_electrons": 2, "carriers": "on or beside the defect", "lowest_of_the_charges_tried_at_fermi_levels": "above 4.09 eV", "formation_energy_in_r2scan_ev": 3.86, "bonds_of_the_added_Nb": "O at 2.02, O at 2.04, O at 2.05, O at 2.07, O at 2.27 Å", "atoms_with_most_spin": [{"atom": "Nb105", "spin": 1.51}], "other_minima": [{"uncorrected_energy_over_this_in_hse06_ev": 0.5, "unpaired_electrons": 0}], "unpaired_electrons_tried_in_either_method": [0, 2], "starts": {"HSE06": 3, "r²SCAN": 16}, "largest_force_ev_per_angstrom": 0.013, "relaxed_positions_of_atoms_that_moved_over_0.15_angstrom": {"Al2": [3.21, 7.65, 10.15], "Al3": [10.93, 7.39, 4.6], "Al6": [2.9, 4.87, 9.98], "Al9": [1.1, 5.34, 7.12], "Al18": [9.1, 7.92, 1.98], "Al21": [2.91, 5.17, 5.12], "Al26": [6.33, 8.11, 4.0], "Mg30": [6.41, 8.3, 0.6], "Mg34": [9.65, 4.71, 3.24], "Mg38": [9.5, 0.95, 6.92], "Mg42": [0.35, 5.88, 0.56], "O45": [10.43, 10.96, 4.88], "O48": [1.9, 8.86, 10.0], "O50": [3.53, 6.62, 4.29], "O51": [3.48, 3.43, 8.96], "O52": [2.71, 4.2, 3.62], "O57": [10.67, 4.65, 1.59], "O61": [2.79, 4.92, 6.93], "O62": [7.14, 7.56, 2.38], "O64": [8.88, 9.36, 3.01], "O65": [1.2, 4.57, 9.77], "O66": [4.52, 8.23, 0.37], "O73": [3.59, 3.94, 1.04], "O75": [3.92, 6.22, 9.29], "O79": [1.06, 5.62, 5.33], "O83": [9.89, 8.02, 5.9], "O84": [5.01, 9.22, 3.89], "O94": [2.33, 6.2, 0.72], "O98": [0.62, 6.66, 8.11], "O100": [5.31, 5.62, 1.97], "O104": [10.85, 8.05, 1.54], "Nb105": [3.33, 5.71, 2.44]}}, {"charge": "−1", "unpaired_electrons": 1, "carriers": "on or beside the defect", "formation_energy_in_r2scan_ev": 8.22, "correction_included_in_hse06_ev": -0.06, "bonds_of_the_added_Nb": "O at 2.04, O at 2.07, O at 2.16, O at 2.16, O at 2.27 Å", "atoms_with_most_spin": [{"atom": "Nb105", "spin": 1.19}, {"atom": "Al3", "spin": -0.17, "from_the_added_atom_angstrom": 3.6, "bonds": "O at 1.74, O at 1.79, O at 1.84, O at 1.84 Å"}], "other_minima": [{"uncorrected_energy_over_this_in_hse06_ev": -0.36, "unpaired_electrons": 3, "carriers": "some trapped elsewhere in the film"}, {"uncorrected_energy_over_this_in_hse06_ev": -0.31, "unpaired_electrons": 3, "carriers": "some trapped elsewhere in the film"}, {"uncorrected_energy_over_this_in_hse06_ev": -0.16, "unpaired_electrons": 1, "carriers": "some trapped elsewhere in the film"}], "unpaired_electrons_tried_in_either_method": [1, 3], "starts": {"HSE06": 4, "r²SCAN": 16}, "largest_force_ev_per_angstrom": 0.035, "relaxed_positions_of_atoms_that_moved_over_0.15_angstrom": {"Al2": [3.23, 7.66, 10.16], "Al3": [11.1, 7.26, 4.48], "Al6": [2.89, 4.9, 10.01], "Al9": [1.12, 5.32, 7.14], "Al14": [4.86, 3.03, 4.33], "Al16": [4.15, 3.71, 7.35], "Al18": [9.08, 7.92, 1.97], "Al19": [1.17, 8.85, 1.17], "Al21": [3.01, 5.13, 5.23], "Al26": [6.38, 8.14, 4.01], "Al27": [11.23, 3.78, 10.78], "Mg30": [6.41, 8.28, 0.63], "Mg31": [6.78, 9.74, 6.83], "Mg32": [8.62, 10.22, 4.67], "Mg36": [7.46, 2.52, 3.19], "Mg38": [9.46, 0.96, 6.91], "O48": [1.94, 8.88, 9.98], "O50": [3.55, 6.57, 4.32], "O51": [3.5, 3.43, 9.03], "O52": [3.16, 3.93, 3.8], "O57": [10.58, 4.52, 1.61], "O61": [2.81, 4.92, 7.05], "O62": [7.13, 7.56, 2.39], "O64": [8.86, 9.37, 2.97], "O65": [1.19, 4.58, 9.83], "O69": [8.14, 11.18, 6.46], "O72": [7.38, 8.68, 5.35], "O73": [3.53, 3.96, 1.09], "O75": [3.96, 6.21, 9.34], "O76": [6.95, 10.28, 8.81], "O77": [8.26, 9.1, 0.59], "O79": [1.15, 5.48, 5.34], "O83": [10.03, 7.9, 5.84], "O84": [5.05, 9.25, 3.94], "O90": [4.61, 4.21, 5.65], "O92": [8.02, 1.15, 0.98], "O94": [2.33, 6.25, 0.72], "O98": [0.68, 6.66, 8.1], "O100": [5.26, 5.63, 2.0], "O103": [5.75, 4.8, 7.79], "O104": [10.8, 8.11, 1.47], "Nb105": [3.16, 5.68, 2.53]}}]}